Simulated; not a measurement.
{"formula": "SrAl2Si2O8", "space_group": "P-3c1", "property": "Seebeck coefficient against doping and temperature", "of": {"carriers": "electrons"}, "method": {"name": "Boltzmann equation at a constant relaxation time, on r²SCAN's bands with spin–orbit coupling", "program": "The DFT code and BoltzTraP2 26.3.1", "known_error": "In our only tests with gaps over 1 eV in r²SCAN, on three oxides and TiCoSb, whose gaps reach 2.2 eV, it fell short of all 14 measured coefficients, typically by a third. Our checks add no k-points between the lines that a note describes, so a value can occasionally be off by several times what they show, above all where many bands cross near an edge, as in a supercell."}, "notes": ["Each mass is that of one parabolic band with as many electrons and the same conductivity or Seebeck coefficient.", "The values without an axis are for grains of all orientations side by side.", "While one sign of carrier conducts, the coefficient depends on how the relaxation time changes with energy, and not on its length. The second set of values has scattering in proportion to the density of states, which in doped crystals missed measurements by more, nearly always falling short, and sometimes had the wrong sign.", "The highest power factor is sought among the dopings of 10¹⁷ to 10²¹ per cm³ that give the coefficient the carriers' own sign, and leave the Fermi level within 0.5 eV of the gap.", "Doping only moves the Fermi level in the static crystal's bands, which is crude at 10²¹ per cm³. Phonon drag and polarons are left out, and whether the crystal can be so doped or so heated isn't calculated.", "The remaining notes are on the crystal's structure and ground state.", "The gap in r²SCAN is typically 20 to 30% too narrow, by our tests."], "structure": {"cell": {"a": 5.195, "c": 15.22}, "sites": [["Sr", "2b", 0, 0, 0], ["Al", "4d", "1/3", "2/3", 0.1446], ["Si", "4d", "1/3", "2/3", 0.3606], ["O", "4d", "1/3", "2/3", 0.2565], ["O", "12g", 0.0124, 0.41, 0.3993]], "relaxed_in": "r²SCAN", "starting_structure": "a calculated one from the Materials Project"}, "values": {"net_doping_per_cm3": [1e+18, 1e+19, 1e+20, 1e+21], "seebeck_coefficient_microvolt_per_K": {"300 K": [-398, -208, -65, null], "600 K": [-487, -292, null, null], "900 K": [-540, -344, null, null]}, "seebeck_coefficient_with_scattering_by_density_of_states_microvolt_per_K": {"300 K": [-353, -167, -43, null], "600 K": [-441, -247, null, null], "900 K": [-492, -296, null, null]}, "seebeck_coefficient_by_axis_microvolt_per_K": {"a": {"300 K": [-398, -208, -65, null], "600 K": [-488, -292, null, null], "900 K": [-541, -344, null, null]}, "c": {"300 K": [-398, -208, -65, null], "600 K": [-487, -291, null, null], "900 K": [null, null, null, null]}}, "conductivity_over_relaxation_time_1e18_per_ohm_m_s": {"300 K": [0.059, 0.58, 5.6, null], "600 K": [0.057, 0.57, null, null], "900 K": [null, null, null, null]}, "conductivity_over_relaxation_time_by_axis_1e18_per_ohm_m_s": {"a": {"300 K": [0.06, 0.6, 5.8, null], "600 K": [0.059, 0.59, 5.7, null], "900 K": [0.058, 0.58, null, null]}, "c": {"300 K": [0.055, 0.55, 5.3, null], "600 K": [0.054, 0.54, null, null], "900 K": [null, null, null, null]}}, "fermi_level_above_the_conduction_band_bottom_eV": {"300 K": [-0.05, 0.02, 0.16, null], "600 K": [-0.16, -0.04, 0.15, null], "900 K": [-0.29, -0.11, 0.12, null]}, "conductivity_mass_in_electron_masses": {"300 K": [0.48, 0.48, 0.5, null], "600 K": [0.49, 0.49, null, null], "900 K": [null, null, null, null]}, "seebeck_mass_in_electron_masses": {"300 K": [0.47, 0.48, 0.48, null], "600 K": [0.48, 0.48, null, null], "900 K": [0.48, 0.48, null, null]}, "highest_power_factor_over_relaxation_time_1e10_W_per_m_K2_s": {"300 K": null, "600 K": null, "900 K": null}, "doping_at_that_power_factor_per_cm3": {"300 K": null, "600 K": null, "900 K": null}, "seebeck_coefficient_at_that_power_factor_microvolt_per_K": {"300 K": null, "600 K": null, "900 K": null}, "gap_of_these_bands_eV": 5.43}, "ground_state": {"method": "r²SCAN", "program": "dft", "energy_above_hull_meV_per_atom": 8, "magnetic_order": "none"}, "notes_on_the_results": {"notes": ["The bands have a gap of 5.43 eV, against a gap of 5.43 eV without spin–orbit coupling.", "The sums count the calculated bands' states within 1.2 eV of the band edges, with BoltzTraP2's limit on the Fermi function's argument (fd._FD_XMAX) set to 60. For the second set, our script finds the mean squared velocity at each energy in bins of 0.005 meV, on up to eight randomly shifted k-meshes.", "BoltzTraP2 interpolated the bands from 483 k-points that symmetry leaves distinct, and misses further points near the edges by about 1 meV. The crystal's lattice planes lie up to 15.2 Å apart, so each k-point near a band edge was put on a line of 16 across the zone, at right angles to those planes. As a check, the sums were repeated with lines of half as many, and with a Fourier series that is smoother from one line to the next, each time with other random shifts. That changes the given tables of Seebeck coefficients and conductivities by 5% or less, with a coefficient's size taken as at least 86 μV/K and at most 500. Any that it changes by over 5%, or doesn't give, is null, as is an axis's coefficient wherever its conductivity is. So is any mass or power factor that rests on one, or itself changes by over 10%, or whose best doping isn't settled.", "A Seebeck coefficient is also null where the Fermi level would lie over 0.5 eV beyond the gap, which wasn't calculated.", "The remaining notes are on the crystal's structure and ground state.", "The crystal lies 8 meV per atom above another structure of this formula, one from OQMD in space group P2_1/c."]}, "run_times": {"this_property": ["r²SCAN+SOC single point with band energies, 3 runs (26 atoms, 36 k-points): from 22 s (bands at 19 k-points) to 37 s (bands at 23 k-points) on 16 vCPUs (Intel Xeon), summing to 90 s.", "r²SCAN+SOC single point with band energies, 2 runs (26 atoms, 36 k-points): 82 s (bands at 215 k-points) and 3.2 min (bands at 214 k-points) on 16 vCPUs (Intel Xeon).", "BoltzTraP2, band interpolation and Boltzmann transport, 3 runs (26 atoms, 14 bands): from 24 s to 34 s (both of those: 483 irreducible k-points) on 4 vCPUs (AMD EPYC), summing to 83 s.", "Together these used 1.7 vCPU-hours."]}}